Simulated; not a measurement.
{"formula": "TlHg2UI6", "space_group": "R-3", "property": "magnetic ordering temperature, exchange couplings and magnons", "method": {"name": "r²SCAN+U (U = 1 eV on uranium) fit to collinear orders' energies, with a classical Monte Carlo", "program": "The DFT code and UppASD 6.0.2", "known_error": "Our tests had too few crystals with such spins to give its error."}, "notes": ["These values belong to the calculated collinear order, which may well not be the real one, and another order would have others.", "The couplings are from the energies of collinear orders, with the relaxed crystal held. 8 runs were made, in cells of up to 40 atoms. The k-meshes have 12 to 25 points.", "The Curie–Weiss temperature is much rougher than an ordering temperature, and can have the wrong sign where couplings compete.", "With the same couplings, quantum spins S would have mean-field and Curie–Weiss temperatures (S + 1)/S times as large as these classical ones.", "With a U the couplings and magnons may still be too strong. Classical spins order too low, which can hide that in the temperature.", "The remaining notes are on the crystal's structure and ground state.", "The ground state's moments on uranium are the spins alone, without the orbital moments that spin–orbit coupling brings. The real moments on uranium, and their order, may be quite different, or they may vanish.", "In our tests on UO₂, CeO₂ and CeF₃, the gap in r²SCAN+U was about 1 to 3 eV too narrow (against the measured gaps in Chen and Kaltsoyannis, J. Phys. Chem. C 126, 11426, 2022; Lukens et al., Chemical Science, 2023; and Itoh et al., Journal of Luminescence, 2009).", "r²SCAN+U can choose the wrong magnetic order, or give one to a crystal that really has none."], "caution": "Some of these results are doubtful; see the notes after them.", "values": {"neel_temperature_K": null}, "structure": {"cell": {"a": 9.453, "c": 17.465}, "sites": [["Tl", "3a", 0, 0, 0], ["Hg", "6c", 0, 0, 0.1964], ["U", "3b", 0, 0, 0.5], ["I", "18f", 0.0325, 0.2702, 0.5954]], "relaxed_in": "r²SCAN+U (U = 1 eV on uranium)", "starting_structure": "a calculated one from the Alexandria database"}, "ground_state": {"method": "r²SCAN+U", "program": "dft", "energy_above_hull_meV_per_atom": 175, "magnetic_order": "antiferromagnetic"}, "notes_on_the_results": {"notes": ["The fit is too poor for any of the figures below to be given as a value. Such a misfit comes from couplings of more than two spins, from orbitals that are filled differently in different orders, or from longer couplings than could be fitted.", "They are fitted to E = −Σ J e·e over pairs of unit vectors, so a positive J favours parallel spins. There is 1 coupling, out to 8.0 Å, which takes in those of longer bonds. The fit misses the energies by 0.64 meV per spin, where those energies span 4.3 meV per spin. The spins are U 1.0 μB, as their shares of the net moment when all are parallel. Spin–orbit coupling is left out, and the functional describes the f moments of U badly, so what follows may be far from the truth.", "The chief couplings in meV, each with the first atom's number of such neighbours and how their spins lie: U–U −0.69 (6 at 7.98 Å, 67% opposed).", "All of one atom's couplings add up to: U +1.37 meV. In such a sum each counts as positive where it favours this order. In the model, parallel spins lie 2.7 meV per spin above this order, with the structure held.", "Cooled in UppASD, the model ends in another collinear order, 1.4 meV per spin below this order. That gain is 66.7% of the cooled state's energy. In that state the U–U pairs at 7.98 Å that are parallel in this order have a mean cosine of −1.00.", "In a classical Monte Carlo (UppASD) the cooled state orders at 11 K, against 16 K in mean field. That state isn't the collinear order that was calculated. The Curie–Weiss temperature is −16 K for these classical spins.", "The remaining notes are on the crystal's structure and ground state.", "The ground state's band edges weren't searched for again with spin–orbit coupling, so its gap with that may be too wide."]}, "run_times": {"this_property": ["r²SCAN+U single point, 8 runs (spin-polarised): from 40 s (20 atoms, 25 k-points) to 6.7 min (40 atoms, 18 k-points) on 16 vCPUs, summing to 28 min.", "UppASD, classical Heisenberg Monte Carlo temperature scan with the model's ground state (2 spins and 6 couplings per cell, supercells of some thousands of spins): 22 s on 16 vCPUs (Intel Xeon).", "Together these used 7.5 vCPU-hours."]}}